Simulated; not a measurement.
{"formula": "Mg2SnSiP4", "space_group": "I-4", "property": "point defect", "of": {"defect": "Li on Mg's site", "site": ["Mg", "2c", 0, 0.5, 0.25]}, "method": {"name": "r²SCAN supercell at one k-point, searched from several starting structures in PBEsol, corrected for its size, and set against HSE06's band edges", "program": "VASP 6.6.1, with our DFT code for the band edges and the permittivity, and pydefect 0.10.1 for the correction", "known_error": "Twenty-four acceptors' levels were 0.26 eV from measured ones on average, and mostly too deep, and localised holes were up to 0.8 eV too deep; formation energies were 0.5 eV off for Schottky and Frenkel pairs, nearly all in halides, and a like calculation of neutral oxygen vacancies was 0.8 eV off."}, "notes": ["Only the nearest neighbours are listed, so longer bonds may be left out.", "The remaining notes are on the crystal's structure and ground state.", "The gap in r²SCAN is typically 20 to 30% too narrow, by our tests."], "caution": "Some of these results are doubtful; see the notes after them.", "structure": {"cell": {"a": 5.8, "c": 10.888}, "sites": [["Mg", "2a", 0, 0, 0], ["Mg", "2c", 0, 0.5, 0.25], ["Sn", "2b", 0, 0, 0.5], ["Si", "2d", 0, 0.5, 0.75], ["P", "8g", 0.2287, 0.273, 0.8661]], "relaxed_in": "r²SCAN", "starting_structure": "a calculated one from the Open Quantum Materials Database"}, "values": {"host_band_gap_eV": 2.34, "stable_charges": [0, -1], "further_charges_may_be_stable": true, "transition_levels": [{"charges": "0/-1", "above_valence_band_eV": 0.51, "below_conduction_band_eV": 1.83, "kind": "hole localised at the defect"}], "formation_energy_with_fermi_level_at_valence_band_top_eV": {"0": 1.31, "-1": 1.82}, "formation_energy_with_fermi_level_in_mid_gap_eV": 0.65, "growth_for_these_energies": {"favours_the_defect": "most", "chemical_potentials_from_elements_at_0_K_eV": {"Li": -1.21, "Mg": -1.32}, "in_equilibrium_with": ["elemental Sn", "solid MgSiP₂ from the Materials Project", "solid MgP₄ from the Materials Project", "solid LiMgP from the Materials Project"]}, "unpaired_electrons": {"0": 1, "-1": 0}}, "ground_state": {"method": "r²SCAN", "program": "our DFT code", "energy_above_hull_meV_per_atom": 4, "magnetic_order": "none"}, "notes_on_the_results": {"notes": ["Charges from +3 to −1 were calculated, in a supercell of 48 atoms whose images lie 10.7 Å apart. There, at one mean-value k-point, away from Γ, VASP relaxed 15 defect structures with PBEsol, and then, with r²SCAN, the best at each charge that the defect held. A relaxation stops, often at its first step in the second functional, once it is predicted to gain under 4 meV more in the first or 8 meV in the second, and that gain is counted. One that runs out of steps may have up to 50 meV left. The size correction (after Kumagai and Oba) uses a static permittivity of 10.3 to 10.9 by axis. Of two sites it is on the one that is lowest at a charge of −1, by 0.08 eV in PBEsol. Its other charges were started only there, and on another site its levels may differ.", "Aligned by the mean electrostatic potential, HSE06's valence-band top lies 0.29 eV below r²SCAN's, and its conduction-band bottom 0.08 eV above r²SCAN's, whose gap is 1.97 eV with the supercell's settings. These values leave out spin–orbit coupling, which hardly changes the ground state's gap. Unless it is said below, a deep level stays put while those edges move, so its depth changes by that edge's shift.", "At the level (0/−1) the hole is localised on a single P (one with 1 Li, 1 Mg, 1 Si and 1 Sn neighbours). Its energy is taken from the orbital that it empties, in the distorted cell with that orbital filled, since r²SCAN would spread it out, and moves with the valence-band top from r²SCAN to HSE06. In our tests holes that spread this far over their neighbours came out 0.2 to 0.3 eV too deep in a cell of the usual size. It isn't known whether the defect can turn positive, since no starting structure put a second hole into the first one's distortion.", "At a charge of −1, it has 4 P at 2.50 Å, where Mg had 4 P at 2.57 Å. At a charge of 0 the defect has the localised hole. 38% of its orbital is on one P, with 25% in all on three more P nearby. The first P's bond to Si, of 2.23 Å, lengthens by 0.02 Å, its bond to Li, of 2.50 Å, lengthens by 0.22 Å, its bond to Sn, of 2.50 Å, lengthens by 0.04 Å, and its bond to Mg, of 2.52 Å, lengthens by 0.04 Å.", "These energies put the crystal 4 meV per atom above its competing phases of other formulas, which is within the functional's error, so it is taken as level with them, which narrows the chemical potentials' range or fixes them.", "The following capture's numbers are only for information, and aren't settled, since the carrier is loosely trapped, and in GaN such a one's emission came out 0.8 eV too low. At a charge of 0 the defect can capture an electron from the conduction-band bottom, which frees 1.83 eV. The atoms then move, by 1.6 amu^½ Å in mass-weighted distance, and give 0.23 eV to phonons, so the emission peaks at 1.60 eV. Of that relaxation, 0.06 eV is the correction for the cell's size, mostly for the ions' polarisation beyond it. The motion and its forces are only those within the cell. By the forces that set off that motion, the phonons' mean energy is 37 meV, and so the Huang–Rhys factor is 6.3. That makes the band 0.22 eV wide at half its height in the cold, and 0.28 eV at 300 K. The two states' parabolas cross 2.8 eV up, which is the classical barrier to capture without light. Any error in HSE06's gap passes into these energies.", "With the Fermi level less than 0.52 eV below the conduction-band bottom its energy is below zero, so it would form until it had pushed the Fermi level back."]}, "run_times": {"this_property": ["Our DFT code, r²SCAN single point (8 atoms, 4×4×4 k-mesh): 6 s on 4 vCPUs (AMD EPYC).", "Our DFT code, HSE06 single point with band energies (8 atoms, 4×4×4 k-mesh, bands at 2 k-points): 41 s on 16 vCPUs (AMD EPYC).", "Our DFT code, r²SCAN single point with band energies (8 atoms, 5×5×5 k-mesh, bands at 4 k-points): 9 s on 4 vCPUs (AMD EPYC).", "Our DFT code, r²SCAN DFPT Γ-point phonons, permittivity and Born charges with their ground state (8 atoms, 75 k-points, further k-points of its own for the field's response): 23 s on 16 vCPUs (AMD EPYC).", "pydefect, finite-size charge corrections, 19 runs: 2 to 4 s each on 4 vCPUs (AMD EPYC), summing to 43 s.", "Its runs, timed or not, include those on the perfect crystal, and any on an element, but not those behind its hull of competing phases."]}}